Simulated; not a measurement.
{"formula": "LaSbO4", "space_group": "P2_1/c", "property": "point defect", "of": {"defect": "Eu on La's site"}, "method": {"name": "HSE06 supercell at one k-point, with the atoms held where r²SCAN left them after a search in PBEsol, and corrected for its size", "program": "VASP 6.6.1, with our DFT code for the band gap and the permittivities, and pydefect 0.10.1 for the correction", "known_error": "Levels of a 4f shell weren't checked against measurement, but in r²SCAN Eu's lay 1.1 and 2.9 eV nearer the valence band, in two crystals, than an empirical model of spectra puts them."}, "notes": ["Charges from +2 to −2 were calculated, in a supercell of 96 atoms whose images lie 10.8 Å apart. There, at one mean-value k-point, away from Γ, VASP relaxed 17 defect structures with PBEsol, and then, with r²SCAN, the best at each charge that the defect held. A relaxation stops, often at its first step in the second functional, once it is predicted to gain under 4 meV more in the first or 8 meV in the second, and that gain is counted. One that runs out of steps may have up to 50 meV left. The size correction (after Kumagai and Oba) uses a static permittivity of 12.4 to 18.3 by axis.", "Each charge's spin was set by Hund's rule. An electron that might trap itself beside it wasn't sought.", "The remaining notes are on the crystal's structure and ground state.", "The gap in r²SCAN is typically 20 to 30% too narrow, by our tests."], "caution": "Some of these results are doubtful; see the notes after them.", "values": {"stable_charges": null, "transition_levels": null}, "structure": {"cell": {"a": 5.421, "b": 5.095, "c": 13.672, "beta": 109.52}, "sites": [["La", "4e", 0.1553, 0.1994, 0.1638], ["Sb", "4e", 0.4189, 0.2485, 0.4306], ["O", "4e", 0.0877, 0.1244, 0.333], ["O", "4e", 0.2563, 0.5638, 0.4722], ["O", "4e", 0.3632, 0.0714, 0.5552], ["O", "4e", 0.4948, 0.1045, 0.8136]], "relaxed_in": "r²SCAN", "starting_structure": "a calculated one from the Materials Project"}, "ground_state": {"method": "r²SCAN", "program": "our DFT code", "energy_above_hull_meV_per_atom": 0, "magnetic_order": "none"}, "notes_on_the_results": {"notes": ["VASP then ran HSE06 on four of the defect's structures and on the perfect cell, with the atoms held. Those are the states that were stable in r²SCAN or might become so, with any other spin that lay lowest in PBEsol but that neither of the two could hold, and the hybrid hasn't tested any other charge. The valence-band top is the perfect cell's highest level, moved by r²SCAN's step from its k-point to the true top, and the gap of 5.0 eV is HSE06's by our DFT code. These values leave out spin–orbit coupling, which hardly changes the ground state's gap.", "Its levels in HSE06 aren't settled, since not every run finished soundly.", "Counting from the valence-band top, the study from r²SCAN's energies, in the same gap, has (+1/0) at 0.86 eV; (0/−1) at 3.53 eV.", "These further numbers aren't settled. A state at a charge of −2 isn't counted, since some of the charge is in a band. If it is counted, then by HSE06's own states, at +1, 0 and −2, (+1/0) lies 0.00 eV above the valence-band top, and (0/−2) lies 0.26 eV below the conduction-band bottom. The energy of so spread an electron depends on the cell. At its one k-point, the perfect crystal's lowest empty level lies 0.32 eV above the conduction-band bottom, and the electron gains up to 0.09 eV by exchange with itself.", "The remaining notes are on the crystal's structure and ground state.", "Only estimates put some other structures of this formula higher, so one may still be lower. They rest partly on a stored DFT result in ABINIT's r²SCAN, shifted by a fit to the scale of our DFT code's r²SCAN, and partly on a structure that a learned potential relaxed, and DFT didn't."]}, "run_times": {"this_property": ["Our DFT code, r²SCAN single point (24 atoms, 32 k-points): 17 s on 4 vCPUs (AMD EPYC).", "Our DFT code, HSE06 single point (24 atoms, 18 k-points): 1.7 min on 16 vCPUs (AMD EPYC).", "Our DFT code, r²SCAN single point with band energies (24 atoms, 60 k-points, bands at 4 k-points): 11 s on 16 vCPUs (AMD EPYC).", "Our DFT code, r²SCAN DFPT Γ-point phonons, permittivity and Born charges with their ground state (24 atoms, 32 k-points, further k-points of its own for the field's response): 80 s on 16 vCPUs (AMD EPYC).", "pydefect, finite-size charge corrections, 19 runs: 2 to 3 s each on 4 vCPUs (AMD EPYC), summing to 48 s.", "Its runs, timed or not, include those on the perfect crystal, and the semilocal search for the defect's structures."]}}